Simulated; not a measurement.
{"formula": "Ce4O4I3Br", "space_group": "P4mm", "property": "orbital make-up of the electronic states", "method": {"name": "r²SCAN+rVV10, with Löwdin's projections of the states", "program": "our DFT code", "known_error": "In our tests on 61 crystals, our DFT code and VASP agreed within 0.05 eV on a centre and 1 point on a share nine times in ten, but another choice of orbitals often changes a share by 10 to 60% of itself, and typically moves a centre by 0.1 eV, or by 0.3 for an early metal's d and 0.7 for a metal's p."}, "notes": ["Our DFT code projects the states on free atoms' orbitals, made orthogonal by Löwdin's method, and our own script averages over energy, so counts and shares are approximate.", "A shell's centre is the mean energy of the middle 80% of its filled states, over all its element's atoms, and its marks are the means around their 10% and 90% points. Its count includes its share of the bonds, so a formally empty shell has one too.", "What a shell has below the lowest energy that is counted, as in the 2s bands of N, O and F, is left out, so its count can be short.", "Energies are from the valence-band top, and states are counted down to −12 eV. A shell may have gaps between its marks, so its centre is a mean and needn't be a level. Weight in a distant band can pull a mark far out, and the centre too.", "The shares of the highest filled and the lowest empty state are means over any states that are degenerate with them. Those within 0.3 eV can differ, since a flatter band nearby can outweigh that state.", "The rest of the states lies in shells that aren't named, such as most elements' outer s, or in no orbital, as between the atoms. Most metals' empty p shells aren't projected on, so their neighbours' counts and shares take in part of that weight.", "The d shell of Ce is wide enough to take in part of the neighbours' states, so its weight in the filled states can be too high.", "These states are calculated without spin–orbit coupling, which would split Br 4p, Ce 4f and I 5p, and could mix or swap the make-up of the band edges.", "The remaining notes are on the crystal's structure and ground state.", "r²SCAN leaves the 4f electron of trivalent Ce at the Fermi level, which can make an insulator a metal. A partly filled 4f shell has several states in r²SCAN, and a calculation can end in one that is up to 0.1 eV per atom above the lowest.", "The ground state leaves out spin–orbit coupling, which may narrow or close its gap.", "Beside the open 4f shell of trivalent Ce, Eu or Yb, the gap in r²SCAN+rVV10 usually opens at the 4f levels, and was 4 to 8 times too narrow in our tests on five oxides.", "r²SCAN+rVV10 can choose the wrong magnetic order, or give one to a crystal that really has none."], "caution": "The crystal's structure or ground state is in some doubt; see the notes after the results.", "values": {"filled_shells": {"Ce 5d": {"electrons_per_atom": 1.2, "centre_eV": -5.13, "lower_mark_eV": -5.9, "upper_mark_eV": -3.7}, "Ce 4f": {"electrons_per_atom": 1.2, "centre_eV": -0.66, "lower_mark_eV": -4.3, "upper_mark_eV": -0.1}, "O 2p": {"electrons_per_atom": 4.7, "centre_eV": -4.89, "lower_mark_eV": -5.8, "upper_mark_eV": -3.7}, "I 5p": {"electrons_per_atom": 5.3, "centre_eV": -3.76, "lower_mark_eV": -5.2, "upper_mark_eV": -2.9}, "Br 4p": {"electrons_per_atom": 5.4, "centre_eV": -4.39, "lower_mark_eV": -5.6, "upper_mark_eV": -3.4}}, "shares_within_0.3_eV_of_the_valence_band_top_percent": {"Ce 4f": 97, "Ce 5d": 1, "O 2p": 1}, "shares_within_0.3_eV_of_the_conduction_band_bottom_percent": {"Ce 4f": 91, "Ce 5d": 7, "I 5p": 1, "the rest": 1}, "shares_of_the_highest_filled_state_percent": {"Ce 4f": 94, "O 2p": 3, "Ce 5d": 2}, "shares_of_the_lowest_empty_state_percent": {"Ce 4f": 76, "Ce 5d": 20, "the rest": 4}, "other_spins_edge_below_the_valence_band_top_eV": 2.49, "other_spins_edge_above_the_conduction_band_bottom_eV": 0.61, "top_and_bottom_have_opposite_spins": false}, "structure": {"cell": {"a": 4.096, "c": 17.507}, "sites": [["Ce", "1a", 0, 0, 0], ["Ce", "1a", 0, 0, 0.4775], ["Ce", "1b", 0.5, 0.5, 0.1344], ["Ce", "1b", 0.5, 0.5, 0.6119], ["O", "2c", 0.5, 0, 0.0675], ["O", "2c", 0.5, 0, 0.5453], ["I", "1a", 0, 0, 0.24], ["I", "1a", 0, 0, 0.7188], ["I", "1b", 0.5, 0.5, 0.8944], ["Br", "1b", 0.5, 0.5, 0.3908]], "relaxed_in": "r²SCAN+rVV10", "starting_structure": "a calculated one, made by putting other elements into a structure from the Materials Project or the Crystallography Open Database and relaxing it with the learned potential PET-OMat"}, "ground_state": {"method": "r²SCAN+rVV10", "program": "our DFT code", "energy_above_hull_meV_per_atom": 4, "magnetic_order": "ferromagnetic", "kind_of_order_is_decided_in_this_method": false}, "notes_on_the_results": {"notes": ["The remaining notes are on the crystal's structure and ground state.", "The magnetic order is undecided, since the lowest states are too close to rank with confidence.", "Relaxing the crystal in its magnetic order failed or led to another order, so its structure is not its own minimum.", "A distortion to a lower symmetry shifts atoms by up to 0.02 Å, which is averaged out in the structure that is given."]}, "run_times": {"this_property": ["Our DFT code, r²SCAN+rVV10 single point with density of states, with its SCF unconverged, 2 runs (24 atoms, 392-point k-mesh for the density of states, spin-polarised): 17 min (84 k-points) and 29 min (150 k-points) on 16 vCPUs (Intel Xeon).", "Our DFT code, r²SCAN+rVV10 single point with density of states, 2 runs (24 atoms, 392-point k-mesh for the density of states, spin-polarised): 34 min (84 k-points) and 54 min (150 k-points) on 32 vCPUs (Intel Xeon).", "Together these used 59 vCPU-hours."]}}